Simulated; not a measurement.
{"formula": "TmCrTeO6", "space_group": "P-31c", "property": "altermagnetism and spin splitting", "method": {"name": "r²SCAN+U (U = 1 eV on Cr)", "program": "our DFT code", "known_error": "Its classing of a given order agreed with a second analysis for all 137 antiferromagnets in our tests, so it is as sure as the calculated order and structure."}, "notes": ["These values belong to the calculated collinear order, which may well not be the real one, and another order would have others.", "The class leaves out the moments of the 4f electrons that are held in the core, and so holds only while those have no order of their own.", "The values leave out spin–orbit coupling.", "The remaining notes are on the crystal's structure and ground state.", "Tm is calculated as trivalent, with its 4f electrons held in the core, so their moment and levels are left out. Its PAW file is pslibrary's, regenerated with an added f projector that was set by agreement with VASP.", "Tm's empty 4f level may really lie below the conduction band, and narrow the gap.", "In our tests on oxides, the gap in r²SCAN with a U missed measured ones by 0.5 eV on average, and was about as often too wide as too narrow.", "The ground state's values with spin–orbit coupling are our DFT code's without it, plus the changes that VASP finds in r²SCAN+U, since our DFT code can't add it with our PAW files that hold 4f electrons in the core.", "r²SCAN+U can choose the wrong magnetic order, or give one to a crystal that really has none."], "caution": "The crystal's structure or ground state is in some doubt; see the notes after the results.", "values": {"is_altermagnet_without_4f_moments": false, "largest_spin_moment_within_a_sphere_without_4f_moments_μB": 2.42}, "structure": {"cell": {"a": 5.102, "c": 9.535}, "sites": [["Tm", "2b", 0, 0, 0], ["Cr", "2c", "1/3", "2/3", 0.25], ["Te", "2d", "2/3", "1/3", 0.25], ["O", "12i", 0.009, 0.3621, 0.6384]], "relaxed_in": "r²SCAN+U (U = 1 eV on Cr)", "starting_structure": "a calculated one from the Materials Project"}, "ground_state": {"method": "r²SCAN+U", "program": "our DFT code", "energy_above_hull_meV_per_atom": 0, "magnetic_order_without_4f_moments": "antiferromagnetic"}, "notes_on_the_results": {"notes": ["In the calculated order, spins are opposed in 2/3 of the Cr–Cr pairs at 5.10 Å and in 1/3 at 5.60 Å. The real crystal's pattern can be another.", "It isn't an altermagnet, since a translation takes one spin's atoms to the other's, which makes the two spins' bands the same at every k-point. None of the orders that were searched is one.", "The remaining notes are on the crystal's structure and ground state.", "Learned potentials relaxed some other structures of this formula and put them higher, and DFT didn't calculate them, so one may still be lower."]}}